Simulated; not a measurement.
{"material": "amorphous P₂O₅ on InGaAs₂", "family": "amorphous insulators on silicon, germanium and other cubic channels", "design": {"channel": "InGaAs2", "host": "P", "guest": null, "share": 0.4, "nitrogen": 0}, "what": "one periodic stack of amorphous P₂O₅ and InGaAs₂(001), with two interfaces", "formula": "Ga24In24As40O122P44", "method": "A stack is periodic, with two abrupt interfaces on InGaAs₂(001), and has no native oxide, interlayer, hydrogen or fixed charge. Both of the channel's faces end in Ga and In. The insulator has just enough extra anions to take the electrons of the faces' cut bonds. The channel is an unstrained, ordered cell of eight atoms, and not a random alloy. The insulator was melted and quenched between the faces by the learned potential PET-MAD, with every mass set to 25 u, under restraints that keep the channel whole, its back bonds free of anions, the anions apart and the film unpolarised. Then r²SCAN relaxed it for up to about eight steps at one k-point, with the channel's inner planes held, and lined up the two sides by the potentials at their atoms. The insulator's edges are medians over 6 cells of the glass alone, which PET-MAD quenched and r²SCAN relaxed. They are from PBE0 with 1/ε∞ of exact exchange, in one snapshot of PET-MAD's zero-point and 300 K vibrations. The channel's edges are HSE06's at r²SCAN's lattice, with the valence edge raised as spin–orbit coupling raises r²SCAN's. The code is our DFT code, but for the channel's lattice and spin–orbit shift and the glass's ε∞, which are VASP's.", "check_against_measurements": {"summary": "This method failed its check, against internal photoemission from one group on 12 channels and photoemission from seven groups on silicon. Between channels, a change in the insulator's conduction edge over the channel's valence edge was 0.68 eV off (root mean square), where 0.5 was allowed and predicting no change gives 0.70. A change of insulator was 0.69 eV off for electrons, against 0.64, and 0.87 for holes, against 0.92. Without silica, both were about twice as far off as predicting no change. Against internal photoemission, the conduction edges of insulators other than silica lay 0.5 eV too low on silicon, on average, and 0.5 eV too high on germanium. Barriers for holes were 0.7 eV too high on average, and Al₂O₃'s and HfO₂'s on silicon 0.9 to 2.3 eV too high. Nine of the alloy channels weren't compared, SiGe among them. The channel's gap, which the barrier for electrons subtracts, is unchecked, as are the density, the permittivity and the bonds.", "properties": {}}, "caveats": ["The potential feels no long-range field, and it sets where the ions near the interface end up, and so the interface's dipole. Melting eight pairs again in r²SCAN moved their mean barriers by up to 0.7 eV, and the standard errors leave that out.", "A stack has a gap if r²SCAN gives it over 0.3 eV at its one k-point. The others are averaged in, and the mean is unsound if they are the majority.", "By our own rule, a cell is partly crystallised if its cations' strongest Bragg peak is over half a perfect crystal's. Glassy ones have 0.15 to 0.4 of it, and some lie between.", "The hybrid's gaps of these glasses can miss those of real films by about 2 eV either way. Silica's is 9.9 eV against a measured 8.9 (Afanas'ev and Stesmans, 2000)."], "this_stack": {"electron_barrier_ev": null, "hole_barrier_ev": null, "r2scan_gap_at_one_k_point_ev": 0.032}, "mean_of_all_stacks": {"electron_barrier_ev": null, "hole_barrier_ev": null, "percent_with_a_gap": 0.0}, "partly_crystallised": false, "strongest_bragg_peak_of_the_cations": 0.195, "mean_atom_of_the_channel_faces": {"bonds_to_insulator_anions": 2.5, "bonds_to_insulator_cations": 0.125, "bonds_along_the_face": 0.0, "share_with_under_four_bonds": 0.062}, "largest_force_left_ev_angstrom": 0.176, "quench_ps": 14.4, "structure_from_learned_potential": {"lattice_angstrom": [[11.782, 0.0, 0.0], [0.0, 11.782, 0.0], [0.0, 0.0, 41.175]], "sites_fractional": [["Ga", 0.99, 0.9985, 0.3546], ["In", 0.2452, 0.2286, 0.3634], ["Ga", 0.9872, 0.4898, 0.363], ["In", 0.2743, 0.7503, 0.357], ["Ga", 0.5078, 0.003, 0.3443], ["In", 0.7733, 0.2476, 0.3684], ["Ga", 0.5285, 0.5045, 0.3463], ["In", 0.7249, 0.7445, 0.3684], ["As", 0.1173, 0.3709, 0.3256], ["As", 0.3807, 0.1328, 0.319], ["As", 0.1188, 0.8696, 0.3251], ["As", 0.3966, 0.6312, 0.3172], ["As", 0.6319, 0.3548, 0.3201], ["As", 0.887, 0.1371, 0.3216], ["As", 0.6326, 0.8688, 0.3192], ["As", 0.8867, 0.6371, 0.3273], ["Ga", 0.0052, 0.2565, 0.286], ["In", 0.247, 0.9969, 0.286], ["Ga", 0.0003, 0.7471, 0.2876], ["In", 0.2473, 0.4981, 0.2868], ["Ga", 0.504, 0.2534, 0.2842], ["In", 0.7584, 0.0087, 0.2851], ["Ga", 0.5067, 0.7557, 0.2829], ["In", 0.7574, 0.5042, 0.288], ["As", 0.1151, 0.125, 0.2504], ["As", 0.385, 0.375, 0.2504], ["As", 0.1151, 0.625, 0.2504], ["As", 0.385, 0.875, 0.2504], ["As", 0.6151, 0.125, 0.2504], ["As", 0.885, 0.375, 0.2504], ["As", 0.6151, 0.625, 0.2504], ["As", 0.885, 0.875, 0.2504], ["Ga", 0.0, 0.0, 0.2146], ["In", 0.25, 0.25, 0.2146], ["Ga", 0.0, 0.5, 0.2146], ["In", 0.25, 0.75, 0.2146], ["Ga", 0.5, 0.0, 0.2146], ["In", 0.75, 0.25, 0.2146], ["Ga", 0.5, 0.5, 0.2146], ["In", 0.75, 0.75, 0.2146], ["As", 0.1151, 0.375, 0.1788], ["As", 0.385, 0.125, 0.1788], ["As", 0.1151, 0.875, 0.1788], ["As", 0.385, 0.625, 0.1788], ["As", 0.6151, 0.375, 0.1788], ["As", 0.885, 0.125, 0.1788], ["As", 0.6151, 0.875, 0.1788], ["As", 0.885, 0.625, 0.1788], ["Ga", 0.0, 0.25, 0.1431], ["In", 0.25, 0.0, 0.1431], ["Ga", 0.0, 0.75, 0.1431], ["In", 0.25, 0.5, 0.1431], ["Ga", 0.5, 0.25, 0.1431], ["In", 0.75, 0.0, 0.1431], ["Ga", 0.5, 0.75, 0.1431], ["In", 0.75, 0.5, 0.1431], ["As", 0.1151, 0.125, 0.1073], ["As", 0.385, 0.375, 0.1073], ["As", 0.1151, 0.625, 0.1073], ["As", 0.385, 0.875, 0.1073], ["As", 0.6151, 0.125, 0.1073], ["As", 0.885, 0.375, 0.1073], ["As", 0.6151, 0.625, 0.1073], ["As", 0.885, 0.875, 0.1073], ["Ga", 0.9964, 0.0011, 0.0714], ["In", 0.2624, 0.2371, 0.0721], ["Ga", 0.001, 0.5014, 0.0761], ["In", 0.2448, 0.76, 0.0696], ["Ga", 0.4951, 0.0013, 0.0716], ["In", 0.7488, 0.2485, 0.0714], ["Ga", 0.5063, 0.4983, 0.0726], ["In", 0.7557, 0.7466, 0.0712], ["As", 0.1265, 0.3868, 0.046], ["As", 0.3804, 0.1107, 0.0336], ["As", 0.1168, 0.8975, 0.0317], ["As", 0.3955, 0.6269, 0.0384], ["As", 0.6257, 0.3815, 0.0334], ["As", 0.866, 0.1097, 0.0353], ["As", 0.6237, 0.8839, 0.0368], ["As", 0.9012, 0.6178, 0.0368], ["Ga", 0.0024, 0.2527, 0.0224], ["In", 0.2329, 0.0226, 0.9825], ["Ga", 0.9953, 0.7629, 0.0029], ["In", 0.2762, 0.4809, 0.0072], ["Ga", 0.4759, 0.2724, 0.0061], ["In", 0.7073, 0.0031, 0.9873], ["Ga", 0.5372, 0.7291, 0.0062], ["In", 0.7887, 0.4842, 0.9977], ["O", 0.0663, 0.5019, 0.4044], ["P", 0.7005, 0.3954, 0.7329], ["O", 0.0045, 0.4624, 0.7303], ["O", 0.8533, 0.5208, 0.9486], ["P", 0.9379, 0.0623, 0.9453], ["O", 0.1216, 0.6291, 0.9155], ["P", 0.3129, 0.1246, 0.4311], ["O", 0.5319, 0.2348, 0.9645], ["O", 0.82, 0.0454, 0.4373], ["O", 0.3175, 0.6257, 0.5007], ["O", 0.4443, 0.5253, 0.3847], ["O", 0.8977, 0.8535, 0.7435], ["P", 0.17, 0.6617, 0.9502], ["O", 0.7719, 0.6967, 0.6635], ["O", 0.1863, 0.5585, 0.9699], ["O", 0.4385, 0.0761, 0.642], ["O", 0.2843, 0.7185, 0.9387], ["O", 0.1111, 0.2727, 0.3953], ["P", 0.439, 0.8196, 0.8834], ["P", 0.5264, 0.2626, 0.698], ["O", 0.1463, 0.9731, 0.8731], ["P", 0.9118, 0.5049, 0.7108], ["P", 0.7815, 0.4011, 0.8732], ["P", 0.7477, 0.5242, 0.396], ["P", 0.4906, 0.9819, 0.463], ["P", 0.6104, 0.4539, 0.5161], ["P", 0.4824, 0.1243, 0.9509], ["P", 0.8956, 0.451, 0.8112], ["O", 0.5014, 0.5063, 0.4941], ["O", 0.5612, 0.7585, 0.3921], ["O", 0.9228, 0.3405, 0.9851], ["O", 0.3592, 0.8315, 0.3937], ["P", 0.4384, 0.1555, 0.8814], ["O", 0.0397, 0.971, 0.4736], ["O", 0.6035, 0.3686, 0.7069], ["O", 0.9192, 0.7979, 0.8058], ["P", 0.5999, 1.0, 0.8508], ["P", 0.2768, 0.6707, 0.4658], ["O", 0.684, 0.6598, 0.9875], ["O", 0.6385, 0.2852, 0.4576], ["P", 0.0153, 0.3398, 0.8612], ["O", 0.0578, 0.0695, 0.3896], ["O", 0.7179, 0.457, 0.493], ["O", 0.1393, 0.204, 0.5546], ["O", 0.7797, 0.9014, 0.4857], ["O", 0.3461, 0.2641, 0.5657], ["O", 0.9962, 0.2714, 0.5084], ["O", 0.7922, 0.4443, 0.8375], ["P", 0.2225, 0.3139, 0.5589], ["O", 0.9066, 0.2182, 0.403], ["P", 0.8217, 0.587, 0.9191], ["O", 0.3211, 0.8588, 0.8679], ["P", 0.029, 0.1828, 0.407], ["O", 0.7419, 0.6871, 0.9288], ["P", 0.4667, 0.1921, 0.6343], ["O", 0.1181, 0.3871, 0.8806], ["O", 0.7698, 0.9394, 0.7888], ["O", 0.3993, 0.2698, 0.8767], ["O", 0.58, 0.9672, 0.8145], ["O", 0.6808, 0.4687, 0.4247], ["O", 0.4767, 0.7181, 0.9637], ["O", 0.009, 0.2221, 0.8517], ["O", 0.7836, 0.6882, 0.8455], ["O", 0.4239, 0.8625, 0.9207], ["O", 0.9891, 0.019, 0.911], ["O", 0.6206, 0.0239, 0.46], ["P", 0.6414, 0.9673, 0.7792], ["O", 0.9432, 0.1971, 0.9399], ["O", 0.2107, 0.332, 0.5197], ["O", 0.1915, 0.4036, 0.5811], ["P", 0.3842, 0.7968, 0.952], ["O", 0.4084, 0.2685, 0.7071], ["P", 0.2736, 0.983, 0.8586], ["O", 0.6636, 0.5584, 0.3682], ["O", 0.5719, 0.349, 0.5306], ["O", 0.2184, 0.6417, 0.3928], ["O", 0.2266, 0.0363, 0.448], ["O", 0.9078, 0.3777, 0.8846], ["P", 0.097, 0.9434, 0.907], ["O", 0.72, 0.8937, 0.4213], ["O", 0.7683, 0.6683, 0.4889], ["O", 0.3873, 0.3246, 0.377], ["O", 0.2368, 0.7856, 0.4618], ["O", 0.2972, 0.2408, 0.4426], ["P", 0.4269, 0.3224, 0.5926], ["O", 0.4569, 0.4396, 0.5876], ["O", 0.7217, 0.0723, 0.3822], ["O", 0.7224, 0.2719, 0.7482], ["P", 0.3977, 0.4199, 0.4009], ["O", 0.0613, 0.3765, 0.9386], ["P", 0.4533, 0.6278, 0.4894], ["O", 0.8663, 0.7696, 0.9738], ["O", 0.756, 0.5184, 0.8936], ["O", 0.1817, 0.9469, 0.9333], ["O", 0.5166, 0.9701, 0.3874], ["O", 0.5305, 0.9037, 0.8706], ["O", 0.5186, 0.1073, 0.8538], ["O", 0.276, 0.0111, 0.8247], ["P", 0.8811, 0.6705, 0.6795], ["O", 0.6735, 0.4793, 0.7574], ["O", 0.7925, 0.0769, 0.7262], ["O", 0.5942, 0.1577, 0.7134], ["O", 0.9027, 0.5814, 0.8033], ["O", 0.4615, 0.6998, 0.8807], ["O", 0.3032, 0.0999, 0.3949], ["O", 0.0116, 0.0206, 0.9719], ["O", 0.8041, 0.418, 0.7102], ["O", 0.3695, 0.2855, 0.6273], ["O", 0.4794, 0.3901, 0.4296], ["P", 0.7742, 0.5716, 0.5116], ["P", 0.4825, 0.8539, 0.4019], ["O", 0.8609, 0.6281, 0.7181], ["O", 0.6281, 0.2949, 0.3946], ["O", 0.8139, 0.0344, 0.9468], ["O", 0.5493, 0.0267, 0.9655], ["O", 0.401, 0.6345, 0.4517], ["O", 0.8782, 0.5469, 0.53], ["O", 0.6958, 0.3177, 0.8805], ["P", 0.789, 0.992, 0.4026], ["O", 0.3555, 0.1104, 0.9543], ["O", 0.068, 0.6808, 0.8569], ["O", 0.5098, 0.124, 0.9127], ["O", 0.9247, 0.5363, 0.6735], ["O", 0.5227, 0.2259, 0.5996], ["P", 0.0099, 0.2877, 0.9609], ["O", 0.7619, 0.7263, 0.7822], ["O", 0.1865, 0.5796, 0.451], ["O", 0.9753, 0.7522, 0.6758], ["O", 0.6434, 0.0984, 0.7709], ["O", 0.448, 0.9655, 0.4953], ["P", 0.1119, 0.0662, 0.4662], ["O", 0.2751, 0.4473, 0.4144], ["O", 0.6567, 0.56, 0.5358], ["O", 0.0526, 0.1627, 0.4444], ["O", 0.4345, 0.0766, 0.4414], ["O", 0.3463, 0.3372, 0.9953], ["O", 0.161, 0.1372, 0.4961], ["P", 0.1822, 0.5457, 0.4139], ["O", 0.3386, 0.0604, 0.8835], ["P", 0.7436, 0.746, 0.9643], ["O", 0.8784, 0.9265, 0.3832], ["P", 0.6119, 0.3462, 0.4282], ["P", 0.6993, 0.1462, 0.7371], ["O", 0.4895, 0.8714, 0.4401], ["O", 0.0924, 0.7469, 0.966], ["O", 0.269, 0.4134, 0.923], ["P", 0.7368, 0.9583, 0.4576], ["O", 0.0934, 0.2258, 0.9832], ["O", 0.8377, 0.4376, 0.3826], ["O", 0.3427, 0.8734, 0.9782], ["O", 0.8846, 0.372, 0.785], ["P", 0.8425, 0.8364, 0.7741], ["O", 0.5509, 0.2508, 0.6602], ["O", 0.6743, 0.8499, 0.9601], ["O", 0.9225, 0.6476, 0.902], ["P", 0.1098, 0.2376, 0.5172], ["O", 0.004, 0.4358, 0.8342], ["O", 0.8006, 0.636, 0.4056], ["O", 0.5197, 0.7246, 0.4994], ["O", 0.5875, 0.8903, 0.757], ["O", 0.0384, 0.8218, 0.9037], ["P", 0.1783, 0.3366, 0.9138], ["P", 0.8358, 0.6932, 0.8135], ["O", 0.7139, 0.0117, 0.8631], ["O", 0.1708, 0.212, 0.9149], ["P", 0.0426, 0.6947, 0.8908]]}, "structure_after_r2scan": {"lattice_angstrom": [[11.782, 0.0, 0.0], [0.0, 11.782, 0.0], [0.0, 0.0, 41.175]], "sites_fractional": [["Ga", 0.9962, 0.0059, 0.3523], ["In", 0.2426, 0.2222, 0.3663], ["Ga", 0.9847, 0.4887, 0.3614], ["In", 0.2705, 0.7511, 0.357], ["Ga", 0.5116, 0.0044, 0.3462], ["In", 0.7695, 0.2502, 0.3663], ["Ga", 0.524, 0.5034, 0.3476], ["In", 0.7148, 0.7418, 0.3726], ["As", 0.1159, 0.3649, 0.3263], ["As", 0.3817, 0.1334, 0.3209], ["As", 0.1175, 0.8688, 0.324], ["As", 0.3946, 0.631, 0.3177], ["As", 0.629, 0.3575, 0.3196], ["As", 0.8859, 0.1392, 0.32], ["As", 0.6317, 0.8648, 0.321], ["As", 0.8835, 0.6403, 0.3283], ["Ga", 0.0061, 0.257, 0.2854], ["In", 0.2495, 0.9984, 0.2865], ["Ga", 0.998, 0.7458, 0.2874], ["In", 0.2452, 0.4956, 0.2878], ["Ga", 0.5021, 0.2518, 0.2845], ["In", 0.7558, 0.0051, 0.2858], ["Ga", 0.5059, 0.7551, 0.2835], ["In", 0.7581, 0.5062, 0.2884], ["As", 0.1151, 0.125, 0.2504], ["As", 0.385, 0.375, 0.2504], ["As", 0.1151, 0.625, 0.2504], ["As", 0.385, 0.875, 0.2504], ["As", 0.6151, 0.125, 0.2504], ["As", 0.885, 0.375, 0.2504], ["As", 0.6151, 0.625, 0.2504], ["As", 0.885, 0.875, 0.2504], ["Ga", 0.0, 0.0, 0.2146], ["In", 0.25, 0.25, 0.2146], ["Ga", 0.0, 0.5, 0.2146], ["In", 0.25, 0.75, 0.2146], ["Ga", 0.5, 0.0, 0.2146], ["In", 0.75, 0.25, 0.2146], ["Ga", 0.5, 0.5, 0.2146], ["In", 0.75, 0.75, 0.2146], ["As", 0.1151, 0.375, 0.1788], ["As", 0.385, 0.125, 0.1788], ["As", 0.1151, 0.875, 0.1788], ["As", 0.385, 0.625, 0.1788], ["As", 0.6151, 0.375, 0.1788], ["As", 0.885, 0.125, 0.1788], ["As", 0.6151, 0.875, 0.1788], ["As", 0.885, 0.625, 0.1788], ["Ga", 0.0, 0.25, 0.1431], ["In", 0.25, 0.0, 0.1431], ["Ga", 0.0, 0.75, 0.1431], ["In", 0.25, 0.5, 0.1431], ["Ga", 0.5, 0.25, 0.1431], ["In", 0.75, 0.0, 0.1431], ["Ga", 0.5, 0.75, 0.1431], ["In", 0.75, 0.5, 0.1431], ["As", 0.1151, 0.125, 0.1073], ["As", 0.385, 0.375, 0.1073], ["As", 0.1151, 0.625, 0.1073], ["As", 0.385, 0.875, 0.1073], ["As", 0.6151, 0.125, 0.1073], ["As", 0.885, 0.375, 0.1073], ["As", 0.6151, 0.625, 0.1073], ["As", 0.885, 0.875, 0.1073], ["Ga", 0.9942, 0.0013, 0.0706], ["In", 0.2601, 0.2392, 0.0723], ["Ga", 0.0009, 0.5012, 0.0749], ["In", 0.2414, 0.7632, 0.069], ["Ga", 0.4941, 0.002, 0.071], ["In", 0.7473, 0.2497, 0.0708], ["Ga", 0.5046, 0.4986, 0.0722], ["In", 0.7535, 0.7484, 0.0701], ["As", 0.1229, 0.3819, 0.0434], ["As", 0.3759, 0.1118, 0.033], ["As", 0.1134, 0.8995, 0.0298], ["As", 0.3904, 0.6274, 0.0382], ["As", 0.6213, 0.3823, 0.0335], ["As", 0.8595, 0.1061, 0.0339], ["As", 0.6195, 0.8851, 0.0348], ["As", 0.8953, 0.6147, 0.0359], ["Ga", 0.0008, 0.243, 0.0201], ["In", 0.2311, 0.0312, 0.9821], ["Ga", 0.9881, 0.7614, 0.002], ["In", 0.2746, 0.4787, 0.0062], ["Ga", 0.4731, 0.2728, 0.0053], ["In", 0.6982, 0.0038, 0.9833], ["Ga", 0.5295, 0.7288, 0.0048], ["In", 0.7876, 0.4743, 0.9953], ["O", 0.0626, 0.4994, 0.4023], ["P", 0.6881, 0.3818, 0.7355], ["O", 0.0088, 0.4075, 0.7279], ["O", 0.8551, 0.5142, 0.9455], ["P", 0.9169, 0.0554, 0.942], ["O", 0.1107, 0.6203, 0.9149], ["P", 0.3213, 0.1275, 0.4346], ["O", 0.5357, 0.2281, 0.965], ["O", 0.814, 0.0417, 0.4367], ["O", 0.269, 0.6402, 0.5028], ["O", 0.4378, 0.5296, 0.3854], ["O", 0.8454, 0.8296, 0.7343], ["P", 0.1627, 0.6554, 0.949], ["O", 0.7542, 0.6422, 0.6698], ["O", 0.1876, 0.5515, 0.9675], ["O", 0.3964, 0.0998, 0.6433], ["O", 0.2723, 0.7196, 0.9368], ["O", 0.1118, 0.2809, 0.3983], ["P", 0.4246, 0.815, 0.8816], ["P", 0.5023, 0.2718, 0.7003], ["O", 0.1406, 0.9795, 0.873], ["P", 0.9131, 0.4593, 0.7117], ["P", 0.7756, 0.3991, 0.8727], ["P", 0.7479, 0.5177, 0.3967], ["P", 0.4913, 0.9721, 0.4649], ["P", 0.5587, 0.4486, 0.5192], ["P", 0.4781, 0.1254, 0.9493], ["P", 0.8819, 0.4361, 0.8089], ["O", 0.444, 0.5066, 0.5011], ["O", 0.5468, 0.7533, 0.3922], ["O", 0.9327, 0.3257, 0.9824], ["O", 0.3497, 0.8375, 0.3935], ["P", 0.4353, 0.1533, 0.8786], ["O", 0.047, 0.976, 0.4786], ["O", 0.5918, 0.3686, 0.7084], ["O", 0.8992, 0.7813, 0.7955], ["P", 0.5906, 0.9847, 0.848], ["P", 0.2458, 0.6812, 0.4666], ["O", 0.6737, 0.66, 0.9879], ["O", 0.6348, 0.2615, 0.452], ["P", 0.0076, 0.3345, 0.8592], ["O", 0.0797, 0.0839, 0.3834], ["O", 0.6507, 0.4416, 0.4913], ["O", 0.0951, 0.219, 0.5526], ["O", 0.7931, 0.8729, 0.479], ["O", 0.2949, 0.2813, 0.5693], ["O", 0.9728, 0.2761, 0.5003], ["O", 0.7816, 0.4335, 0.836], ["P", 0.173, 0.3307, 0.5606], ["O", 0.9087, 0.2038, 0.3993], ["P", 0.8168, 0.5862, 0.9179], ["O", 0.3114, 0.8607, 0.865], ["P", 0.0333, 0.1829, 0.4055], ["O", 0.7278, 0.6757, 0.9293], ["P", 0.4245, 0.2163, 0.6364], ["O", 0.1116, 0.3838, 0.8777], ["O", 0.7377, 0.918, 0.7832], ["O", 0.3961, 0.2645, 0.8697], ["O", 0.5557, 0.9508, 0.8125], ["O", 0.686, 0.4579, 0.4255], ["O", 0.4653, 0.7186, 0.9626], ["O", 0.0011, 0.2158, 0.8508], ["O", 0.7832, 0.6788, 0.8416], ["O", 0.4099, 0.8603, 0.9186], ["O", 0.9704, 0.0047, 0.9085], ["O", 0.6242, 0.0015, 0.4606], ["P", 0.6074, 0.9466, 0.7761], ["O", 0.9487, 0.1865, 0.9362], ["O", 0.1729, 0.3539, 0.5212], ["O", 0.1315, 0.4172, 0.5822], ["P", 0.3729, 0.7967, 0.9505], ["O", 0.39, 0.2822, 0.7139], ["P", 0.2662, 0.9874, 0.8574], ["O", 0.6603, 0.5541, 0.3699], ["O", 0.5193, 0.3471, 0.5354], ["O", 0.2143, 0.6392, 0.3919], ["O", 0.2314, 0.0435, 0.4515], ["O", 0.9029, 0.3755, 0.8829], ["P", 0.0887, 0.9446, 0.9062], ["O", 0.7252, 0.8893, 0.4158], ["O", 0.7062, 0.6491, 0.4825], ["O", 0.3768, 0.3323, 0.3778], ["O", 0.208, 0.7938, 0.4581], ["O", 0.309, 0.2453, 0.4449], ["P", 0.378, 0.3455, 0.5948], ["O", 0.4011, 0.4629, 0.5878], ["O", 0.7183, 0.0745, 0.3804], ["O", 0.6855, 0.2576, 0.7517], ["P", 0.3925, 0.4247, 0.4024], ["O", 0.0698, 0.3619, 0.937], ["P", 0.4088, 0.6325, 0.4966], ["O", 0.8601, 0.7579, 0.9724], ["O", 0.7566, 0.5217, 0.8905], ["O", 0.1659, 0.9592, 0.934], ["O", 0.5152, 0.9666, 0.3889], ["O", 0.5231, 0.8941, 0.87], ["O", 0.5184, 0.097, 0.8528], ["O", 0.2672, 0.0218, 0.824], ["P", 0.8721, 0.6248, 0.6809], ["O", 0.6701, 0.4708, 0.7591], ["O", 0.7643, 0.0736, 0.7243], ["O", 0.5692, 0.1578, 0.7106], ["O", 0.8861, 0.5643, 0.7979], ["O", 0.4407, 0.6942, 0.879], ["O", 0.3134, 0.1026, 0.3983], ["O", 0.973, 0.0029, 0.9703], ["O", 0.7979, 0.3817, 0.7145], ["O", 0.3265, 0.3105, 0.6304], ["O", 0.4801, 0.3934, 0.4297], ["P", 0.7244, 0.5561, 0.5059], ["P", 0.4733, 0.8522, 0.4026], ["O", 0.8743, 0.585, 0.7206], ["O", 0.6194, 0.3019, 0.3909], ["O", 0.7897, 0.0506, 0.9407], ["O", 0.5394, 0.0199, 0.9612], ["O", 0.3741, 0.6437, 0.4572], ["O", 0.8356, 0.5252, 0.519], ["O", 0.6907, 0.3178, 0.8823], ["P", 0.7911, 0.998, 0.4006], ["O", 0.3511, 0.1172, 0.9531], ["O", 0.0531, 0.6661, 0.8562], ["O", 0.504, 0.1355, 0.9111], ["O", 0.9151, 0.4902, 0.6742], ["O", 0.4772, 0.2528, 0.6013], ["P", 0.0176, 0.2706, 0.9583], ["O", 0.7336, 0.7042, 0.7794], ["O", 0.1639, 0.5852, 0.45], ["O", 0.9622, 0.7069, 0.6731], ["O", 0.6064, 0.077, 0.7671], ["O", 0.4501, 0.9568, 0.4973], ["P", 0.1135, 0.0718, 0.4683], ["O", 0.2736, 0.4544, 0.4178], ["O", 0.6227, 0.5506, 0.5357], ["O", 0.0473, 0.1484, 0.4419], ["O", 0.4406, 0.0734, 0.4448], ["O", 0.3524, 0.3442, 0.9902], ["O", 0.1532, 0.1601, 0.4951], ["P", 0.1746, 0.5471, 0.4138], ["O", 0.3382, 0.0568, 0.8829], ["P", 0.7359, 0.7407, 0.9639], ["O", 0.89, 0.9441, 0.3826], ["P", 0.6088, 0.3406, 0.4263], ["P", 0.6678, 0.1364, 0.736], ["O", 0.4807, 0.865, 0.4409], ["O", 0.0861, 0.7387, 0.9658], ["O", 0.2706, 0.4075, 0.9176], ["P", 0.7408, 0.942, 0.4548], ["O", 0.0977, 0.2024, 0.9808], ["O", 0.8364, 0.4329, 0.3814], ["O", 0.3318, 0.8754, 0.9762], ["O", 0.8707, 0.3512, 0.7841], ["P", 0.8068, 0.8147, 0.767], ["O", 0.5116, 0.2725, 0.6618], ["O", 0.6729, 0.8478, 0.9581], ["O", 0.9117, 0.6638, 0.9036], ["P", 0.0819, 0.2532, 0.5148], ["O", 0.9931, 0.4264, 0.831], ["O", 0.8013, 0.629, 0.4064], ["O", 0.4764, 0.7227, 0.5099], ["O", 0.5476, 0.8681, 0.7555], ["O", 0.0519, 0.8165, 0.9018], ["P", 0.1794, 0.3302, 0.9094], ["P", 0.8217, 0.678, 0.8081], ["O", 0.7093, 0.9898, 0.8563], ["O", 0.1742, 0.2054, 0.9088], ["P", 0.0351, 0.6899, 0.89]]}, "definitions": "The barrier for holes is the channel's valence edge less the insulator's, and that for electrons is the insulator's conduction edge less the channel's. By our own rule, the glass's valence edge passes over one filled level for every 20 anions, which in oxides usually puts it 0.2 to 0.7 eV under the highest, and with nitrogen can put it further. Its conduction edge passes over up to as many empty levels that are spread over fewer than ten atoms.", "notes_on_the_results": {"why_null": "Most of this design's stacks have no gap, so charge can cross their interfaces and pin the line-up. The mean barriers are left null, as are those of each stack with no gap."}, "run_times": ["r²SCAN and HSE06 on the channel's crystal in our DFT code (8 atoms): 279 s on 16 vCPUs (AMD EPYC).", "melt, quench and vibrations of the glass with PET-MAD, 6 runs (112 atoms): 2,227 to 4,585 s each on 4 vCPUs (AMD EPYC).", "r²SCAN relaxation of the glass in our DFT code, 6 runs (112 atoms): 419 to 1,302 s each on 16 vCPUs (AMD EPYC, Intel Xeon).", "levels of the glass in our DFT code, once with HSE06 and twice with dielectric-dependent PBE0, 6 runs (112 atoms): 231 to 445 s each on 16 vCPUs (AMD EPYC, Intel Xeon).", "melt and quench of the insulator on the channel with PET-MAD, 10 runs (254 atoms): 697 to 2,244 s each on 16 vCPUs (AMD EPYC, Intel Xeon).", "r²SCAN relaxation of the stack in our DFT code, 10 runs (254 atoms): 614 to 1,722 s each on 16 vCPUs (Intel Xeon)."]}